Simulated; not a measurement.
{"series": "Core levels of the products of the adsorption of NbCl5 on bare silicides and aluminides", "what_changes": "the compound", "about": "These values are gathered from the members' own records, and the series may have further members that aren't given here. A pair of members is compared in the methods that have both. The methods disagree on it if two put it in opposite orders, each by more than any stated margin, and it's otherwise too close to tell if one is within that margin. Signs are counted likewise. A percentage is null where the mean size is within the margin. Agreement between methods doesn't show that they're right.", "quantities": [{"quantity": "Nb 3d5/2 binding energy from the Fermi level, in eV", "methods_and_checks": ["Plane-wave PAW DFT in VASP 6.6.1, as the difference of total energies with and without a core hole, corrected on a surface for the hole's periodic images. Each functional takes the same structure, which r²SCAN+rVV10 in our DFT code relaxed, mostly from a learned potential's proposal. Each element's binding energies are tied to one measured line, so the functionals' agreement on their size shows little, and it's their changes between members that test them. The runs have a frozen core, and on our test molecules r²SCAN's 2p shifts of Al, Si, P and S were on average 6 to 7% larger than all-electron PySCF's, by up to 0.6 eV, and some metals' were off by as large a share or more. A small shift whose initial- and final-state parts nearly cancel can be off by a larger one. A member with unlike atoms of an element gives the sort that its note names. Unless the quantity names an element, that atom can be of another element from one member to the next, as the one that binds comes first. Outside metals each face has its own zero, its vacuum level, so a change of binding energy between faces includes that of their potentials, and spectra wouldn't show it as it stands. Members can differ in their site and coverage, and their own records have the known errors."], "members": [{"member": "bare CoSi₂(111), ending in a Si–Co–Si trilayer", "note": "3d5/2 of Nb in Cl3Nb, bonded to 3 Cl, and to 4 Si and 3 Co of the surface; its sort is unchecked against measurements", "r²SCAN": 203.84, "RPBE": 203.68, "PBEsol": 203.65}, {"member": "bare NiSi(010), in the setting Pnma, whose b is the shortest axis", "note": "3d5/2 of Nb in Cl3Nb, bonded to 3 Cl, and to 4 Si and 4 Ni of the surface; its sort is unchecked against measurements", "r²SCAN": 203.58, "RPBE": 203.45, "PBEsol": 203.43}, {"member": "bare RuAl(110)", "note": "3d5/2 of Nb in Cl3Nb, bonded to 3 Cl, and to 2 Ru and 2 Al of the surface; its sort is unchecked against measurements", "r²SCAN": 204.53, "RPBE": 204.34, "PBEsol": 204.3}], "agreement": {"margin": 0.1, "all methods": {"on_each_member's_sign": {"agree": 3, "disagree": 0}, "on_each_pair's_order": {"agree": 3, "disagree": 0}}, "RPBE against r²SCAN": {"on_each_member's_sign": {"agree": 3, "disagree": 0}, "on_each_pair's_order": {"agree": 3, "disagree": 0}, "mean_difference": -0.16, "mean_absolute_difference_as_percent_of_the_mean_size": 0.1, "mean_absolute_difference_in_changes_between_members_as_percent_of_their_mean_size": 6.3}, "PBEsol against r²SCAN": {"on_each_member's_sign": {"agree": 3, "disagree": 0}, "on_each_pair's_order": {"agree": 3, "disagree": 0}, "mean_difference": -0.19, "mean_absolute_difference_as_percent_of_the_mean_size": 0.1, "mean_absolute_difference_in_changes_between_members_as_percent_of_their_mean_size": 8.4}}}, {"quantity": "shift from free NbCl5's Nb bonded to 5 Cl, in eV", "methods_and_checks": ["Plane-wave PAW DFT in VASP 6.6.1, as the difference of total energies with and without a core hole, corrected on a surface for the hole's periodic images. Each functional takes the same structure, which r²SCAN+rVV10 in our DFT code relaxed, mostly from a learned potential's proposal. Each element's binding energies are tied to one measured line, so the functionals' agreement on their size shows little, and it's their changes between members that test them. The runs have a frozen core, and on our test molecules r²SCAN's 2p shifts of Al, Si, P and S were on average 6 to 7% larger than all-electron PySCF's, by up to 0.6 eV, and some metals' were off by as large a share or more. A small shift whose initial- and final-state parts nearly cancel can be off by a larger one. A member with unlike atoms of an element gives the sort that its note names. Unless the quantity names an element, that atom can be of another element from one member to the next, as the one that binds comes first. Outside metals each face has its own zero, its vacuum level, so a change of binding energy between faces includes that of their potentials, and spectra wouldn't show it as it stands. Members can differ in their site and coverage, and their own records have the known errors."], "members": [{"member": "bare CoSi₂(111), ending in a Si–Co–Si trilayer", "note": "3d5/2 of Nb in Cl3Nb, bonded to 3 Cl, and to 4 Si and 3 Co of the surface; counted from free NbCl5's Nb bonded to 5 Cl; its sort is unchecked against measurements", "r²SCAN": -5.58, "RPBE": -5.44, "PBEsol": -5.28}, {"member": "bare NiSi(010), in the setting Pnma, whose b is the shortest axis", "note": "3d5/2 of Nb in Cl3Nb, bonded to 3 Cl, and to 4 Si and 4 Ni of the surface; counted from free NbCl5's Nb bonded to 5 Cl; its sort is unchecked against measurements", "r²SCAN": -6.42, "RPBE": -6.19, "PBEsol": -5.97}, {"member": "bare RuAl(110)", "note": "3d5/2 of Nb in Cl3Nb, bonded to 3 Cl, and to 2 Ru and 2 Al of the surface; counted from free NbCl5's Nb bonded to 5 Cl; its sort is unchecked against measurements", "r²SCAN": -5.44, "RPBE": -5.25, "PBEsol": -5.03}], "agreement": {"margin": 0.1, "all methods": {"on_each_member's_sign": {"agree": 3, "disagree": 0}, "on_each_pair's_order": {"agree": 3, "disagree": 0}}, "RPBE against r²SCAN": {"on_each_member's_sign": {"agree": 3, "disagree": 0}, "on_each_pair's_order": {"agree": 3, "disagree": 0}, "mean_difference": 0.187, "mean_absolute_difference_as_percent_of_the_mean_size": 3.2, "mean_absolute_difference_in_changes_between_members_as_percent_of_their_mean_size": 9.2}, "PBEsol against r²SCAN": {"on_each_member's_sign": {"agree": 3, "disagree": 0}, "on_each_pair's_order": {"agree": 3, "disagree": 0}, "mean_difference": 0.387, "mean_absolute_difference_as_percent_of_the_mean_size": 6.7, "mean_absolute_difference_in_changes_between_members_as_percent_of_their_mean_size": 15.3}}}, {"quantity": "Cl 2p3/2 binding energy from the Fermi level, in eV", "methods_and_checks": ["Plane-wave PAW DFT in VASP 6.6.1, as the difference of total energies with and without a core hole, corrected on a surface for the hole's periodic images. Each functional takes the same structure, which r²SCAN+rVV10 in our DFT code relaxed, mostly from a learned potential's proposal. Each element's binding energies are tied to one measured line, so the functionals' agreement on their size shows little, and it's their changes between members that test them. The runs have a frozen core, and on our test molecules r²SCAN's 2p shifts of Al, Si, P and S were on average 6 to 7% larger than all-electron PySCF's, by up to 0.6 eV, and some metals' were off by as large a share or more. A small shift whose initial- and final-state parts nearly cancel can be off by a larger one. A member with unlike atoms of an element gives the sort that its note names. Unless the quantity names an element, that atom can be of another element from one member to the next, as the one that binds comes first. Outside metals each face has its own zero, its vacuum level, so a change of binding energy between faces includes that of their potentials, and spectra wouldn't show it as it stands. Members can differ in their site and coverage, and their own records have the known errors."], "members": [{"member": "bare CoSi₂(111), ending in a Si–Co–Si trilayer", "note": "2p3/2 of Cl, bonded to Si of the surface; its sort is unchecked against measurements", "r²SCAN": 198.23, "RPBE": 198.26, "PBEsol": 198.3}, {"member": "bare NiSi(010), in the setting Pnma, whose b is the shortest axis", "note": "2p3/2 of Cl in Cl3Nb, bonded to Nb, and to Si of the surface; the mean of 1 at 198.56 and 1 at 198.87 in r²SCAN; its sort is unchecked against measurements", "r²SCAN": 198.72, "RPBE": 198.73, "PBEsol": 198.78}, {"member": "bare RuAl(110)", "note": "2p3/2 of Cl, bonded to Al and 2 Ru of the surface; its sort is unchecked against measurements", "r²SCAN": 198.81, "RPBE": 198.86, "PBEsol": 198.92}], "agreement": {"margin": 0.1, "all methods": {"on_each_member's_sign": {"agree": 3, "disagree": 0}, "on_each_pair's_order": {"agree": 2, "disagree": 0, "too_close_to_tell": 1}}, "RPBE against r²SCAN": {"on_each_member's_sign": {"agree": 3, "disagree": 0}, "on_each_pair's_order": {"agree": 2, "disagree": 0, "too_close_to_tell": 1}, "mean_difference": 0.03, "mean_absolute_difference_as_percent_of_the_mean_size": 0.0, "mean_absolute_difference_in_changes_between_members_as_percent_of_their_mean_size": 6.9}, "PBEsol against r²SCAN": {"on_each_member's_sign": {"agree": 3, "disagree": 0}, "on_each_pair's_order": {"agree": 2, "disagree": 0, "too_close_to_tell": 1}, "mean_difference": 0.08, "mean_absolute_difference_as_percent_of_the_mean_size": 0.0, "mean_absolute_difference_in_changes_between_members_as_percent_of_their_mean_size": 8.6}}}, {"quantity": "shift from free NbCl5's Cl bonded to Nb, in eV", "methods_and_checks": ["Plane-wave PAW DFT in VASP 6.6.1, as the difference of total energies with and without a core hole, corrected on a surface for the hole's periodic images. Each functional takes the same structure, which r²SCAN+rVV10 in our DFT code relaxed, mostly from a learned potential's proposal. Each element's binding energies are tied to one measured line, so the functionals' agreement on their size shows little, and it's their changes between members that test them. The runs have a frozen core, and on our test molecules r²SCAN's 2p shifts of Al, Si, P and S were on average 6 to 7% larger than all-electron PySCF's, by up to 0.6 eV, and some metals' were off by as large a share or more. A small shift whose initial- and final-state parts nearly cancel can be off by a larger one. A member with unlike atoms of an element gives the sort that its note names. Unless the quantity names an element, that atom can be of another element from one member to the next, as the one that binds comes first. Outside metals each face has its own zero, its vacuum level, so a change of binding energy between faces includes that of their potentials, and spectra wouldn't show it as it stands. Members can differ in their site and coverage, and their own records have the known errors."], "members": [{"member": "bare CoSi₂(111), ending in a Si–Co–Si trilayer", "note": "2p3/2 of Cl, bonded to Si of the surface; counted from free NbCl5's Cl bonded to Nb (the mean of 5 such atoms, at 205.83 eV in r²SCAN, which lie from 205.43 to 206.10); its sort is unchecked against measurements", "r²SCAN": -2.31, "RPBE": -2.4, "PBEsol": -2.34}, {"member": "bare NiSi(010), in the setting Pnma, whose b is the shortest axis", "note": "2p3/2 of Cl in Cl3Nb, bonded to Nb, and to Si of the surface; the mean of 1 at -2.55 and 1 at -2.24 in r²SCAN; counted from free NbCl5's Cl bonded to Nb (the mean of 5 such atoms, at 205.83 eV in r²SCAN, which lie from 205.43 to 206.10); its sort is unchecked against measurements", "r²SCAN": -2.39, "RPBE": -2.45, "PBEsol": -2.33}, {"member": "bare RuAl(110)", "note": "2p3/2 of Cl, bonded to Al and 2 Ru of the surface; counted from free NbCl5's Cl bonded to Nb (the mean of 5 such atoms, at 205.83 eV in r²SCAN, which lie from 205.43 to 206.10); its sort is unchecked against measurements", "r²SCAN": -2.28, "RPBE": -2.28, "PBEsol": -2.11}], "agreement": {"margin": 0.1, "all methods": {"on_each_member's_sign": {"agree": 3, "disagree": 0}, "on_each_pair's_order": {"agree": 1, "disagree": 0, "too_close_to_tell": 2}}, "RPBE against r²SCAN": {"on_each_member's_sign": {"agree": 3, "disagree": 0}, "on_each_pair's_order": {"agree": 1, "disagree": 0, "too_close_to_tell": 2}, "mean_difference": -0.05, "mean_absolute_difference_as_percent_of_the_mean_size": 2.1, "mean_absolute_difference_in_changes_between_members_as_percent_of_their_mean_size": null}, "PBEsol against r²SCAN": {"on_each_member's_sign": {"agree": 3, "disagree": 0}, "on_each_pair's_order": {"agree": 1, "disagree": 0, "too_close_to_tell": 2}, "mean_difference": 0.0667, "mean_absolute_difference_as_percent_of_the_mean_size": 3.7, "mean_absolute_difference_in_changes_between_members_as_percent_of_their_mean_size": null}}}, {"quantity": "shift from the substrate's own line, of a surface atom that the species has changed, in eV", "methods_and_checks": ["Plane-wave PAW DFT in VASP 6.6.1, as the difference of total energies with and without a core hole, corrected on a surface for the hole's periodic images. Each functional takes the same structure, which r²SCAN+rVV10 in our DFT code relaxed, mostly from a learned potential's proposal. Each element's binding energies are tied to one measured line, so the functionals' agreement on their size shows little, and it's their changes between members that test them. The runs have a frozen core, and on our test molecules r²SCAN's 2p shifts of Al, Si, P and S were on average 6 to 7% larger than all-electron PySCF's, by up to 0.6 eV, and some metals' were off by as large a share or more. A small shift whose initial- and final-state parts nearly cancel can be off by a larger one. A member with unlike atoms of an element gives the sort that its note names. Unless the quantity names an element, that atom can be of another element from one member to the next, as the one that binds comes first. Outside metals each face has its own zero, its vacuum level, so a change of binding energy between faces includes that of their potentials, and spectra wouldn't show it as it stands. Members can differ in their site and coverage, and their own records have the known errors."], "members": [{"member": "bare CoSi₂(111), ending in a Si–Co–Si trilayer", "note": "2p3/2 of surface Si bonded to 3 Co and 3 Si, and to Cl of the species; its sort is unchecked against measurements", "r²SCAN": 0.34, "RPBE": 0.29, "PBEsol": 0.3}, {"member": "bare NiSi(010), in the setting Pnma, whose b is the shortest axis", "note": "2p3/2 of surface Ni bonded to 5 Si, and to Cl and Nb of the species; its sort is unchecked against measurements", "r²SCAN": -0.94, "RPBE": -0.9, "PBEsol": -0.87}, {"member": "bare RuAl(110)", "note": "3d5/2 of surface Ru bonded to 6 Al and 4 Ru, and to Cl and Nb of the species; its sort is unchecked against measurements", "r²SCAN": 0.34, "RPBE": 0.33, "PBEsol": 0.34}], "agreement": {"margin": 0.1, "all methods": {"on_each_member's_sign": {"agree": 3, "disagree": 0}, "on_each_pair's_order": {"agree": 2, "disagree": 0, "too_close_to_tell": 1}}, "RPBE against r²SCAN": {"on_each_member's_sign": {"agree": 3, "disagree": 0}, "on_each_pair's_order": {"agree": 2, "disagree": 0, "too_close_to_tell": 1}, "mean_difference": -0.00667, "mean_absolute_difference_as_percent_of_the_mean_size": 6.2, "mean_absolute_difference_in_changes_between_members_as_percent_of_their_mean_size": 7.0}, "PBEsol against r²SCAN": {"on_each_member's_sign": {"agree": 3, "disagree": 0}, "on_each_pair's_order": {"agree": 2, "disagree": 0, "too_close_to_tell": 1}, "mean_difference": 0.01, "mean_absolute_difference_as_percent_of_the_mean_size": 6.8, "mean_absolute_difference_in_changes_between_members_as_percent_of_their_mean_size": 8.6}}}]}